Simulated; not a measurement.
{"formula": "Sr2AlSbS5", "space_group": "Cmc2_1", "property": "refractive index and optical absorption", "method": {"name": "r²SCAN by independent particles, moved to HSE06's gap, without excitons, local fields, phonons or spin–orbit coupling", "program": "dft", "known_error": "In our tests on 54 crystals with direct gaps over 1.2 eV, it missed the refractive index measured below the gap by 3% on average, while Abbe numbers were about a quarter too high, and absorption near the edge was often only half the measured."}, "notes": ["If p, d or f levels of Sb form a band edge, spin–orbit coupling mixes them, which can brighten a weak or forbidden transition, though not one that parity forbids, and can shrink the spread between polarisations.", "The onsets share the error of HSE06's gap. In our tests on 150 semiconductors to which it gave 1 to 4 eV, HSE06 missed the measured gap by 0.3 eV on average, and was up to about 1 eV too narrow in ionic ones.", "Coordinates of k are in the reciprocal axes of the conventional cell.", "The remaining notes are on the crystal's structure and ground state.", "The gap in r²SCAN is typically 20 to 30% too narrow, by our tests."], "caution": "Some of these results are doubtful; see the notes after them.", "structure": {"cell": {"a": 3.947, "b": 17.549, "c": 12.576}, "sites": [["Sr", "4a", 0, 0.1116, 0], ["Sr", "4a", 0, 0.1286, 0.3516], ["Al", "4a", 0, 0.4531, 0.2649], ["Sb", "4a", 0, 0.2018, 0.6432], ["S", "4a", 0, 0.0147, 0.6783], ["S", "4a", 0, 0.2842, 0.9982], ["S", "4a", 0, 0.3272, 0.3044], ["S", "4a", 0, 0.3403, 0.6734], ["S", "4a", 0, 0.4911, 0.9226]], "relaxed_in": "r²SCAN", "starting_structure": "a calculated one from the Alexandria database"}, "values": {"refractive_index_at_long_wavelengths": 2.52, "electronic_permittivity": 6.34, "refractive_index_at_589_nm": 2.74, "refractive_index_at_589_nm_by_polarisation": {"along a": 2.86, "along b": 2.6, "along c": 2.75}, "birefringence_at_long_wavelengths": 0.168, "birefringence_at_589_nm": 0.254, "abbe_number": null, "onset_of_direct_absorption_at_1_per_μm_eV": 2.54, "onset_above_band_gap_eV": 0.19, "onset_of_direct_absorption_at_10_per_μm_eV": 3.16, "direct_absorption_at_589_nm_per_μm": 0, "efficiency_of_an_ideal_solar_cell_0.5_μm_thick_by_direct_absorption_percent": 10.5}, "ground_state": {"method": "r²SCAN", "program": "dft", "energy_above_hull_meV_per_atom": 34, "magnetic_order": "none"}, "notes_on_the_results": {"notes": ["Every transition is moved up by 0.39 eV, which makes the least direct gap 2.50 eV, as in HSE06. The band gap in HSE06 is 2.35 eV, and without phonons nothing is absorbed between the two.", "The transition across r²SCAN's least direct gap, at a point near k = (0, 0.77, 0), is weak: its Kane energy 2|p|²/m is 0.37 eV, as a mean over polarisations (0.00 along a, 0.01 along b and 1.1 along c). The first transition at that point whose mean Kane energy is 1 eV or more lies 1.04 eV higher.", "Some polarisation reaches 1 per μm at 2.50 eV, and at 2.89 eV all of them do, a spread of 0.39 eV. By axis, it is first reached at 2.89 eV along a, 2.68 eV along b and 2.50 eV along c.", "Up to 10 eV, the mean ε₂, smoothed, has peaks of 6.4 at 3.7 eV, 8.3 at 4.7 eV and 7.6 at 6.7 eV.", "The mean index rises by 0.2727 from 656 to 486 nm, for an Abbe number of 6.4, which doesn't count, since the crystal absorbs at or near those wavelengths.", "Sunlight (AM1.5G) offers 8.2 mA/cm² above the band gap of 2.35 eV, of which a film 500 nm thick on a mirror, with no reflection at its front, absorbs 5.6 by direct transitions. With only the radiative loss of a perfect absorber with that gap, a film's efficiency would be 10.5%.", "Spin–orbit coupling, which is left out, narrows the least direct gap by 0.06 eV, and may move the onsets by as much."]}, "run_times": {"this_property": ["HSE06 single point with band energies (18 atoms, 24 k-points, bands at 5 k-points): 59 s on 16 vCPUs (AMD EPYC).", "r²SCAN single point with independent-particle optics, 2 runs (18 atoms, 81 k-points): 48 s (1 k-point for the optics, 51 empty bands) and 15 min (100 empty bands) on 4 vCPUs (AMD EPYC).", "Together these used 78 vCPU-minutes."]}}